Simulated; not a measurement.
{"formula": "Ba3Al2HfO8", "space_group": "P-3m1", "property": "dielectric response", "method": {"name": "r²SCAN perturbation theory, at 0 K", "program": "dft"}, "notes": ["The indices and the reflectance, at normal incidence, hold well below the gap and above the vibrations, and the polarisability is by Clausius and Mossotti's relation. A single permittivity is a mean over directions, and the single index and the reflectance follow from the mean electronic permittivity. The principal indices are listed lowest first, and the birefringence is their spread.", "Tensors have x along a and y in the plane of a and b, and a Born tensor is that of the atom at its site's listed position, with a row for each direction of the field. An element's sites are numbered in the structure's order.", "The listed frequencies are harmonic, at Γ and transverse, with each degenerate set given once, and a negative one is imaginary. Stability away from Γ wasn't calculated.", "The values leave out spin–orbit coupling.", "The remaining notes are on the crystal's structure and ground state.", "The gap in r²SCAN is typically 20 to 30% too narrow, by our tests."], "caution": "Some of these results are doubtful; see the notes after them.", "structure": {"cell": {"a": 5.749, "c": 7.408}, "sites": [["Ba", "1a", 0, 0, 0], ["Ba", "2d", "1/3", "2/3", 0.3196], ["Al", "2d", "1/3", "2/3", 0.7648], ["Hf", "1b", 0, 0, 0.5], ["O", "2d", "1/3", "2/3", 0.9946], ["O", "6i", 0.1688, 0.8312, 0.6674]], "relaxed_in": "r²SCAN", "starting_structure": "a calculated one from the Alexandria database"}, "values": {"static_permittivity": null, "electronic_permittivity": 3.63, "ionic_permittivity": null, "refractive_index": 1.9, "principal_refractive_indices": [1.892, 1.892, 1.931], "birefringence": 0.039, "reflectance_below_the_gap": 0.097, "electronic_polarisability_Å3_per_formula_unit": 23.6, "static_permittivity_tensor": null, "electronic_permittivity_tensor": [[3.58, 0, 0], [0, 3.58, 0], [0, 0, 3.73]], "born_charges_e": [{"site": "Ba1", "mean": 2.73, "tensor": [[2.54, 0, 0], [0, 2.54, 0], [0, 0, 3.12]]}, {"site": "Ba2", "mean": 2.72, "tensor": [[2.56, 0, 0], [0, 2.56, 0], [0, 0, 3.02]]}, {"site": "Al", "mean": 2.86, "tensor": [[2.81, 0, 0], [0, 2.81, 0], [0, 0, 2.97]]}, {"site": "Hf", "mean": 5.0, "tensor": [[5.05, 0, 0], [0, 5.05, 0], [0, 0, 4.89]]}, {"site": "O1", "mean": -2.25, "tensor": [[-1.77, 0, 0], [0, -1.77, 0], [0, 0, -3.19]]}, {"site": "O2", "mean": -2.4, "tensor": [[-2.71, 0.43, -0.65], [0.43, -2.22, 0.38], [-0.51, 0.3, -2.26]]}], "infrared_active_frequencies_cm-1": [-91, 93, 97, 134, 143, 233, 268, 302, 424, 442, 665, 744, 856], "permittivity_that_each_adds": null, "other_optical_frequencies_cm-1": [94, 98, 135, 165, 209, 224, 306, 360, 450, 471, 692, 813, 867], "highest_polar_longitudinal_frequency_cm-1": 936}, "ground_state": {"method": "r²SCAN", "program": "dft", "energy_above_hull_meV_per_atom": 50, "magnetic_order": "none"}, "notes_on_the_results": {"notes": ["The static permittivity is too unsure to count as a result. A vibration at Γ is imaginary, at 91i cm⁻¹, so in r²SCAN the crystal would distort, unless zero-point motion or heat holds it. The ions' response holds only at a minimum. Moving the atoms along the vibration at 91i cm⁻¹ would lower the space group to Cm or C2, or further, depending on how its components are combined. From the electrons and the real vibrations alone, the static permittivity would be 11.8 in the plane of a and b and 16.8 along c, with a mean of 13.5. That leaves out a polar vibration that came out imaginary or at zero, so a real crystal's value may be far higher for a field along that vibration's dipole.", "The lowest optical vibration's kinetic energy is 64% O and 34% Ba, and the highest one's 66% O and 33% Al.", "By site, the lowest vibration's kinetic energy is 61% O1 and 34% Ba1.", "The structure's symmetry forbids piezoelectricity."], "on_the_method": {"known_error": "In our tests against measurements, in r²SCAN, electronic permittivities under 5, in transition metals' compounds, were typically 10% off (4 crystals)."}}, "run_times": {"this_property": ["r²SCAN DFPT Γ-point phonons, permittivity and Born charges with their ground state (14 atoms, 48 k-points, further k-points of its own for the field's response): 31 s on 16 vCPUs (Intel Xeon)."]}}